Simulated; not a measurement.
{"fragment": "CH3CCHC(CH2)O", "formula": "C5H6O", "face": "η₂-CuAl(001)", "about": "Part of a network of reactions for the thermal atomic layer deposition of CuAl on itself. The slab was cut from the crystal at rev-vdW-DF2's lattice (a = 12.064, b = 4.085, c = 6.914 Å), and is 11.3 Å thick, with its lowest 70% of atoms held and Al and Cu outermost. That cell is monoclinic, with β = 124.9°. In rev-vdW-DF2 it had the lowest surface energy of 43 endings of 6 low-index faces that aren't polar, each in its smallest cell, at chemical potentials midway between those of the film's equilibria with its two neighbouring solids. In rev-vdW-DF2's tests of this slab with Cl, CO and an adatom, a finer k-mesh than the energies' moved an energy of adsorption by up to 0.02 eV (1.6%), a wider cell (where the site was the same) by 0.01 eV (1.1%), and more held layers by 0.05 eV (3.6%), where the percentages are of those energies' mean size. The film is taken to be this form of the crystal, though it may grow in another, or be amorphous.", "method": "Plane-wave PAW DFT. rev-vdW-DF2 made the structures and vibrations, from starts that learned potentials proposed, and r²SCAN+rVV10, optB88-vdW and RPBE are single points on those structures. optB88-vdW is close kin to rev-vdW-DF2, so their agreement shows little, and RPBE has no dispersion, so it binds large fragments too weakly. A star marks what is adsorbed. Each fragment is alone in its cell on a clean face, where a film that grows is crowded and rough. Energies are electronic, with no zero-point energy unless they say so. The slab is Al60Cu55, with its lowest 80 atoms held, in a cell of 1.23 nm² by 27.5 Å, with a dipole correction. Its k-mesh is 2×2 shifted for structures and 3×3 shifted for energies, which are extrapolated from a Gaussian smearing of 0.2 eV. Each energy had a search for lower electronic states. rev-vdW-DF2's also tested for a magnet, and the other methods have spin only where it found one. Free molecules and solids were relaxed in rev-vdW-DF2 too, in cells and meshes of their own, and each method has one cutoff for them and the slab. Atoms count as bonded within 1.22 times the sum of their covalent radii plus 0.1 Å, and hollows of different stacking aren't told apart. Wavenumbers are with the slab held still, so by the reduced mass the stretch of a bond to one of its atoms is too low, by up to about half where that atom is much the lighter.", "search": "The learned potential PET-MAD relaxed 112 starts, which were made by docking it at random sites. It then tried 96 changes to the lowest. Another learned potential relaxed 144 more starts. DFT relaxed 5 of the proposed structures.", "known_errors": ["Against 9 binding energies of H, O and small molecules on Ru, Rh and Ir, derived from measurements, the mean absolute error was 0.33 eV (29% of the mean size) in rev-vdW-DF2, 0.49 (43%) in r²SCAN+rVV10, 0.33 (29%) in optB88-vdW and 0.29 (25%) in RPBE. In rev-vdW-DF2, all of them were too strong. RPBE's error is mostly that of NH₃ and two alkanes, which it binds too weakly or not at all. In rev-vdW-DF2, 7 differences between them of over 0.2 eV (0.61 on average) were 25% off, and 100% had the right sign. So rev-vdW-DF2 missed our pass mark (0.2 eV and 25%, with differences under 50% off and 85% right in sign). Trends between faces are barely tested. No measured case had a halogen, a precursor or a large ligand, or was on Mo or a compound.", "A random 75 early fragments were searched again, about three times as hard and from another seed. In rev-vdW-DF2 that found a state over 0.1 eV lower (3% of a mean formation energy) in 6 of them, by at most 0.8 eV. The larger ones among them had had about 50 to 65 starts on PET-MAD, where later ones have 112."], "formation_energy_eV": {"reaction": "5 CH4(g) + H2O(g) → CH3CCHC(CH2)O* + 8 H2(g)", "rev-vdW-DF2": 3.87, "r²SCAN+rVV10": 4.49, "optB88-vdW": 3.59, "RPBE": 5.53, "range": "1.94 eV, 44% of their mean size (0.90 eV without RPBE)", "signs": "agree"}, "in_rev-vdW-DF2": {"bonded": "C to 1 Al (×2); O to 1 Al", "bonds_to_the_slab_Å": {"C1–Al(s)": [2.17], "O5–Al(s)": [1.8], "C8–Al(s)": [2.03]}, "own_bonds_Å": {"C1–C4": 1.42, "C4–O5": 1.3, "C4–C6": 1.45, "C6–C8": 1.36, "C8–C9": 1.5}, "bader_charge_e": -1.67, "bader_charges_e": {"C1": -0.48, "C4": 0.7, "O5": -1.36, "C6": -0.05, "C8": -0.58, "C9": 0.01}, "work_function_eV": {"clean": 4.09, "with_it": 3.94}, "largest_move_of_a_slab_atom_Å": 0.38, "poses_and_their_eV_above_it_on_the_structures_mesh": [["C to 1 Al (×2); O to 1 Al", 0.0], ["C to 1 Al (×2); O to 1 Al; C to 1 Cu; C to 1 Al and 1 Cu", 0.3], ["C to 1 Al (×2); O to 1 Al; C to 1 Al and 1 Cu", 0.43]], "structure_Å": "C1 0.00 0.00 2.23; H2 -0.13 1.08 2.14; H3 -0.70 -0.48 2.92; C4 1.34 -0.47 2.30; O5 2.31 0.15 1.69; C6 1.68 -1.75 2.90; H7 1.15 -2.01 3.83; C8 2.55 -2.63 2.32; C9 2.92 -3.86 3.09; H10 2.86 -4.78 2.48; H11 2.32 -4.00 4.00; H12 3.99 -3.78 3.38; Al(s) -0.59 -0.64 0.25; Al(s) 2.64 0.90 0.09; Al(s) 2.92 -2.65 0.32"}, "run_times": ["a search for a fragment's poses with the learned potential PET-MAD (127 atoms): 1,278 s on 16 vCPUs (Intel Xeon).", "relaxations with a learned potential, and not DFT (127 atoms): 12 s on one shared H100.", "rev-vdW-DF2 relaxation of a slab, 6 runs (115 to 127 atoms): 109 to 305 s each on 16 vCPUs (AMD EPYC, Intel Xeon).", "rev-vdW-DF2 single point on a slab, with a search for lower electronic states, 3 runs (115 to 127 atoms): 61 to 696 s each on 16 vCPUs (AMD EPYC, Intel Xeon).", "r²SCAN+rVV10 single point on a slab, with a search for lower electronic states, 2 runs (115 to 127 atoms): 171 to 216 s each on 16 vCPUs (AMD EPYC).", "optB88-vdW single point on a slab, with a search for lower electronic states, 2 runs (115 to 127 atoms): 190 to 266 s each on 16 vCPUs (Intel Xeon).", "RPBE single point on a slab, with a search for lower electronic states, 2 runs (115 to 127 atoms): 43 to 185 s each on 16 vCPUs (AMD EPYC, Intel Xeon).", "rev-vdW-DF2 force constants of an adsorbate by finite differences in the DFT code, 2 runs (127 atoms): 943 to 1,657 s each on 16 vCPUs (AMD EPYC, Intel Xeon)."]}